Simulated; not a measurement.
{"series": "Substitutional As at the Frank partial of interstitial type in diamond-cubic elements", "what_changes": "the host", "about": "These values are gathered from the members' own records, and the series may have further members that aren't given here. A pair of members is compared in the methods that have both. The methods disagree on it if two put it in opposite orders, each by more than any stated margin, and it's otherwise too close to tell if one is within that margin. Signs are counted likewise. A percentage is null where the mean size is within the margin. Agreement between methods doesn't show that they're right.", "quantities": [{"quantity": "the binding energy at the best place found, with the Fermi level at mid-gap unless a note says otherwise, in eV (positive for attraction)", "methods_and_checks": ["Plane-wave PAW DFT, on periodic arrays of dislocations 1 to 4 nm apart. r²SCAN relaxed the structures, and the other methods are single points. This kind of calculation missed its small check against measurements. In Si, r²SCAN binds neutral O 44% and neutral B 90% more strongly than measured, and neutral Au 53% more weakly, though measurements average over sites. A weaker check of sites, mostly against images of nitride alloys, passed with 9 of 10: in eight cases in GaN, AlN and diamond (four from one experiment) r²SCAN puts the solute on the observed side of the core, as its size alone would, and in GaN it picks the dislocation that gathers more Al, but not the one that gathers more Mg. Binding energies in other hosts, and the charge levels, are unchecked."], "members": [{"member": "diamond", "note": "Its charge is 0 at the core and +1 in the perfect crystal.", "r²SCAN": 4.07, "HSE06": 3.78, "dielectric-dependent r²SCAN hybrid": 4.06}, {"member": "Si", "note": "Its charge is +1 at the core and +1 in the perfect crystal.", "r²SCAN": 0.32, "HSE06": 0.33, "dielectric-dependent r²SCAN hybrid": 0.33}], "agreement": {"margin": 0.03, "all methods": {"on_each_member's_sign": {"agree": 2, "disagree": 0}, "on_each_pair's_order": {"agree": 1, "disagree": 0}}, "HSE06 against r²SCAN": {"on_each_member's_sign": {"agree": 2, "disagree": 0}, "on_each_pair's_order": {"agree": 1, "disagree": 0}, "mean_difference": -0.14, "mean_absolute_difference_as_percent_of_the_mean_size": 6.8, "mean_absolute_difference_in_changes_between_members_as_percent_of_their_mean_size": 8.0}, "dielectric-dependent r²SCAN hybrid against r²SCAN": {"on_each_member's_sign": {"agree": 2, "disagree": 0}, "on_each_pair's_order": {"agree": 1, "disagree": 0}, "mean_difference": 0.0, "mean_absolute_difference_as_percent_of_the_mean_size": 0.5, "mean_absolute_difference_in_changes_between_members_as_percent_of_their_mean_size": 0.5}}}]}